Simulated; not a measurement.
{"formula": "PuGeON", "space_group": "Pmmn", "property": "band gap", "method": {"name": "HSE06, without phonons or spin–orbit coupling", "program": "dft", "known_error": "We have no test on such magnets, and in our tests on four magnetic dioxides of actinides HSE06 missed the measured gap by 0.3 eV on average."}, "notes": ["The least direct gap is taken within one spin.", "HSE06's band edges were sought on its k-mesh, at points where the ground state's bands lie at or near their edges, and where its own levels pointed to a narrower gap. So a place that symmetry doesn't fix is usually taken from those bands, and is only rough.", "HSE06 with spin–orbit coupling isn't set up here for magnets.", "Spin–orbit coupling, which is left out, splits a partly filled f shell, and may change this gap markedly.", "Coordinates of k are in the reciprocal axes of the conventional cell.", "The remaining notes are on the crystal's structure and ground state.", "A partly filled 5f shell has several states in r²SCAN, and a calculation can end in one that is up to 0.1 eV per atom above the lowest, with another gap and another ranking of the magnetic orders. In our tests, r²SCAN's volumes for metals with moments on plutonium ran from 6% too small to 10% too large. An order of the 5f electrons can distort a crystal far more here than it really does: in our tests it strained a cubic one by 3.5%.", "The ground state's moments on plutonium are the spins alone, without the orbital moments that spin–orbit coupling brings. The real moments on plutonium, and their order, may be quite different, and in many such metals they vanish.", "DFT can miss strong correlation in the 5f bands of plutonium, so the real states at the Fermi level may be quite different.", "r²SCAN can give a metal moments that are too large, or that the real one lacks, and can choose the wrong order."], "caution": "Some of these results are doubtful; see the notes after them.", "structure": {"origin_choice": 2, "cell": {"a": 3.413, "b": 4.24, "c": 8.449}, "sites": [["Pu", "2a", 0.25, 0.25, 0.152], ["Ge", "2b", 0.25, 0.75, 0.4162], ["O", "2b", 0.25, 0.75, 0.0151], ["N", "2a", 0.25, 0.25, 0.4568]], "relaxed_in": "r²SCAN", "starting_structure": "a calculated one from the Open Quantum Materials Database"}, "values": {"band_gap_eV": 0.29, "gap_type": "between opposite spins", "valence_top_at": "near k = (0.31, 0, 0)", "conduction_bottom_at": "zone-boundary point k = (0, 0, 0.5)", "least_direct_gap_eV": 1.23, "least_direct_gap_at": "zone-boundary point k = (0, 0, 0.5)", "band_gap_with_spin_orbit_eV": null}, "ground_state": {"method": "r²SCAN", "program": "dft", "energy_above_hull_meV_per_atom": 395, "band_gap_eV": 0.0, "band_gap_with_spin_orbit_eV": 0.0, "magnetic_order": "ferromagnetic", "kind_of_order_is_decided_in_this_method": false}, "notes_on_the_results": {"notes": ["The valence top is in the majority spin, and the conduction bottom in the other.", "HSE06's state is the lower of two that were found with the d or f orbitals filled differently, by 22 meV per atom.", "The remaining notes are on the crystal's structure and ground state.", "The crystal's relaxation began in space group P4/nmm with 8 atoms in the primitive cell, and didn't keep that symmetry.", "The magnetic order is undecided, since an order that lay near or below parallel spins in rougher runs has no final run on this structure."]}, "run_times": {"this_property": ["HSE06 single point with band energies, 2 runs (8 atoms, 120 k-points, bands at 7 k-points, spin-polarised): 5.6 to 6.0 min each on 16 vCPUs (Intel Xeon).", "PBEsol+U single point, 2 runs (8 atoms, 30 k-points, spin-polarised): 7 to 20 s each on 4 vCPUs (Intel Xeon).", "PBEsol+U search for the lowest filling of the orbitals (8 atoms, 30 k-points, spin-polarised, light settings): 89 s on 4 vCPUs (Intel Xeon).", "Together these used 3.2 vCPU-hours."]}}